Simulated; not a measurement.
{"formula": "CsLiNpBr6", "space_group": "P-31c", "property": "magnetic ground state among collinear orders", "method": {"name": "r²SCAN+U (U = 1 eV on Np)", "program": "dft", "known_error": "Our tests don't give its error for the magnetic order of a compound of Np or Pu, and it can choose the wrong order, or give one to a crystal that really has none."}, "notes": ["The moments are spins alone, and a site's is that within a sphere whose radius is about 0.4 of its atom's shortest bond.", "The values with spin–orbit coupling rest on a further run, with no atom moved and the spins started along c. All the others leave it out. A small change in an actinide's spin doesn't show that the coupling matters little.", "The moments on neptunium are the spins alone, without the orbital moment, which opposes the spin and is usually as large or larger. The real moments on neptunium, and their order, may be quite different, or they may vanish.", "This is the lowest state found from seven collinear starts.", "With spin–orbit coupling a gap in r²SCAN+U is usually too narrow, so it needn't be nearer the real one than the gap without."], "caution": "Some of these results are doubtful; see the notes after them.", "structure": {"cell": {"a": 7.124, "c": 16.564}, "sites": [["Cs", "2b", 0, 0, 0], ["Li", "2c", "1/3", "2/3", 0.25], ["Np", "2d", "2/3", "1/3", 0.25], ["Br", "12i", -0.0005, 0.3632, 0.6542]], "relaxed_in": "r²SCAN+U (U = 1 eV on Np)", "starting_structure": "a calculated one from the Alexandria database"}, "values": {"magnetic_order": "ferromagnetic", "kind_of_order_is_decided_in_this_method": false, "net_moment_μB_per_formula_unit": 3.0, "magnetisation_T": 0.096, "site_moments_μB": {"Np": 2.99}, "with_spin_orbit": {"sizes_of_spin_moments_μB": {"Np": 2.84}, "net_spin_moment_μB_per_formula_unit": 2.88}, "without_it_on_the_same_k_points": {"sizes_of_spin_moments_μB": {"Np": 2.99}, "net_spin_moment_μB_per_formula_unit": 3.0}}, "ground_state": {"method": "r²SCAN+U", "program": "dft", "energy_above_hull_meV_per_atom": 30}, "notes_on_the_results": {"notes": ["The magnetic order is undecided, since the lowest states are too close to rank with confidence. One of them has opposed spins and no net moment, and the values are for another. The spins lie 7.1 Å or more apart and hardly couple, so they would be paramagnetic at all but the lowest temperatures.", "The electrons with a U may settle in several states, and this is the lowest that a search found in this cell."]}}